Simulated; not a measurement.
{"formula": "CeSeF", "space_group": "P4/nmm", "property": "refractive index and optical absorption", "method": {"name": "r²SCAN by independent particles, moved to HSE06's gap, without excitons, local fields, phonons or spin–orbit coupling", "program": "dft", "known_error": "We have no test on magnets, and in our tests on 54 other crystals with direct gaps over 1.2 eV, it missed the refractive index measured below the gap by 3% on average."}, "notes": ["Spin–orbit coupling, which is left out, splits a partly filled f shell, and may change the gap and this spectrum markedly.", "The onsets share the error of HSE06's gap. We have no test on such magnets, and in our tests on 44 magnetic insulators of 3d metals HSE06 missed the measured gap by 0.7 eV on average.", "The remaining notes are on the crystal's structure and ground state.", "r²SCAN leaves the 4f electron of trivalent Ce at the Fermi level, which can make an insulator a metal. A partly filled 4f shell has several states in r²SCAN, and a calculation can end in one that is up to 0.1 eV per atom above the lowest.", "Beside the open 4f shell of trivalent Ce, Eu or Yb, the gap in r²SCAN usually opens at the 4f levels, and was 4 to 8 times too narrow in our tests on five oxides.", "r²SCAN can choose the wrong magnetic order, or give one to a crystal that really has none."], "caution": "Some of these results are doubtful; see the notes after them.", "structure": {"origin_choice": 2, "cell": {"a": 4.097, "c": 7.17}, "sites": [["Ce", "2c", 0.25, 0.25, 0.2183], ["Se", "2c", 0.25, 0.25, 0.6498], ["F", "2a", 0.75, 0.25, 0]], "relaxed_in": "r²SCAN", "starting_structure": "a calculated one, made by putting other elements into a structure from the Materials Project or the Crystallography Open Database and relaxing it with the learned potential PET-OMat"}, "values": {"refractive_index_at_long_wavelengths": 2.38, "electronic_permittivity": 5.64, "refractive_index_at_589_nm": 2.56, "refractive_index_at_589_nm_by_polarisation": {"across c": 2.67, "along c": 2.34}, "birefringence_at_long_wavelengths": 0.223, "birefringence_at_589_nm": 0.408, "abbe_number": null, "onset_of_direct_absorption_at_1_per_μm_eV": 1.91, "onset_above_band_gap_eV": 0.03, "onset_of_direct_absorption_at_10_per_μm_eV": 3.59, "direct_absorption_at_589_nm_per_μm": 2.5, "efficiency_of_an_ideal_solar_cell_0.5_μm_thick_by_direct_absorption_percent": 21.2}, "ground_state": {"method": "r²SCAN", "program": "dft", "energy_above_hull_meV_per_atom": 0, "magnetic_order": "antiferromagnetic", "kind_of_order_is_decided_in_this_method": false}, "notes_on_the_results": {"notes": ["Every transition is moved up by 1.30 eV, which makes the least direct gap 1.89 eV, as in HSE06. That is also its band gap.", "The transition across r²SCAN's least direct gap, at Γ, is weak: its Kane energy 2|p|²/m is 0.13 eV, as a mean over polarisations (0.19 across c and 0.00 along c). The first transition at that point whose mean Kane energy is 1 eV or more lies 2.43 eV higher.", "Some polarisation reaches 1 per μm at 1.89 eV, and at 3.25 eV all of them do, a spread of 1.37 eV. By axis, it is first reached at 1.90 eV across c and 3.25 eV along c. In between, the strongest absorption falls back to 1.7 per μm, at 3.16 eV.", "Up to 9 eV, the mean ε₂, smoothed by 0.1 eV, has peaks of 0.86 at 2.2 eV, 4.5 at 4.5 eV and 11 at 7.0 eV.", "Light of 589 nm lies above the direct gap, so the index there is the real part of a complex one, which we haven't tested and which can change fast with the wavelength. The mean index doesn't rise from 656 nm to 486, where it is 2.58 and 2.48, so it has no Abbe number.", "Sunlight (AM1.5G) offers 17.3 mA/cm² above the band gap of 1.89 eV, of which a film 500 nm thick on a mirror, with no reflection at its front, absorbs 14.5. With only the radiative loss of a perfect absorber with that gap, a film's efficiency would be 21.2%. That is as uncertain as the absorption near the edge.", "The shift exceeds the gap that it corrects, so the strength of the absorption near the edge is uncertain. Where that absorption is strong, the index is uncertain too, even at long wavelengths. In a magnet one shift for all transitions is crude, and those within an ion's own shell, which colour many such crystals, are missing. Its magnetic order, with its orbitals, has less symmetry than the given structure, and so adds to any difference between polarisations. Domains, or warmth, would average that part out. r²SCAN misplaces the f levels of Ce, so the transitions from or to them are unreliable.", "The order of its spins splits polarisations that the given structure makes alike, so the spread of the onsets is unsure, and the birefringence may owe something to that order.", "The remaining notes are on the crystal's structure and ground state.", "The magnetic order is undecided, since the lowest states are too close to rank with confidence.", "The gap depends on the order: in r²SCAN and on the same k-points, another state, with a net moment of 1.0 μB per formula unit, has a gap that is 0.13 eV narrower.", "A distortion to a lower symmetry strains the crystal by up to 0.3%, which is averaged out in the structure that is given."]}, "run_times": {"this_property": ["HSE06 single point with band energies (6 atoms, 75 k-points, bands at 6 k-points, spin-polarised): 3.2 min on 16 vCPUs (Intel Xeon).", "r²SCAN single point with independent-particle optics, with its SCF unconverged, 2 runs (6 atoms, 720 k-points, spin-polarised): 13 min (48 empty bands) and 17 min (1 k-point for the optics, 34 empty bands) on 4 vCPUs (Intel Xeon).", "r²SCAN single point with independent-particle optics, 2 runs (6 atoms, 720 k-points, spin-polarised): 3.5 min (1 k-point for the optics, 34 empty bands) and 11 min (48 empty bands, k·p interpolation between the k-points) on 16 vCPUs (Intel Xeon).", "Together these used 6.6 vCPU-hours."]}}